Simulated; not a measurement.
{"formula": "BiSb7Te12", "space_group": "C2/m", "property": "infrared spectrum", "method": {"name": "r²SCAN+rVV10, from the harmonic vibrations at Γ and the Born charges, with the response to a field in r²SCAN", "program": "dft", "known_error": "In our tests of r²SCAN on 200 measured infrared and Raman lines of 41 crystals, half of the frequencies were within 1.6% and nine in ten within 7%, soft ones worst, but no intensity was compared with a measurement."}, "notes": ["By symmetry, the optical modes are 30Ag + 27Bg, seen in Raman spectra alone; and 27Au + 33Bu, seen in infrared spectra alone.", "The lines are at their harmonic, transverse frequencies. Stability away from Γ wasn't calculated. Intensities are areas, averaged over directions and for a mole of the formula as it's written. A relative one has the largest as 100, and is null where symmetry forbids the line. Brackets give the direction of the field that is absorbed. Only the main shares of the kinetic energy are given. A line with no motion named may still stretch bonds.", "The remaining notes are on the crystal's structure and ground state.", "The ground state's band edges weren't searched for again with spin–orbit coupling, so its gap with that may be too wide. The ground state's two gaps alone don't show whether spin–orbit coupling has inverted the bands.", "Without spin–orbit coupling, the gap in r²SCAN+rVV10 of a compound of Pb, Bi or Po can be far wider than the real one, as it is in PbTe and Bi₂Te₃.", "With spin–orbit coupling a gap in r²SCAN+rVV10 is usually too narrow, unless the bands are inverted, so it needn't be nearer the real one than the gap without."], "caution": "Some of these results are doubtful; see the notes after them.", "structure": {"cell": {"a": 14.898, "b": 17.192, "c": 11.474, "beta": 115.62}, "sites": [["Bi", "4i", 0.1035, 0, 0.8066], ["Sb", "4i", 0.3949, 0, 0.1879], ["Sb", "8j", 0.1004, 0.2498, 0.8055], ["Sb", "8j", 0.146, 0.375, 0.1919], ["Sb", "8j", 0.1477, 0.1257, 0.1908], ["Te", "2a", 0, 0, 0], ["Te", "2b", 0, 0.5, 0], ["Te", "4g", 0, 0.2499, 0], ["Te", "4i", 0.2198, 0, 0.6411], ["Te", "4i", 0.2852, 0, 0.3531], ["Te", "8j", 0.0341, 0.3754, 0.3547], ["Te", "8j", 0.0393, 0.1284, 0.3591], ["Te", "8j", 0.215, 0.2503, 0.6455], ["Te", "8j", 0.2491, 0.3741, -0.0004]], "relaxed_in": "r²SCAN+rVV10", "starting_structure": "an ordered model of a disordered alloy, made by putting other elements into a structure from the Materials Project or the Crystallography Open Database and relaxing it with the learned potential PET-OMat"}, "values": {"infrared_active_lines": 60, "strongest_line_cm-1": 62, "its_intensity_km_per_mol": 3714, "total_intensity_km_per_mol": 17199, "highest_polar_longitudinal_frequency_cm-1": 162, "lines": [{"frequency_cm-1": 34, "symmetry": "Bu (⊥ b)", "relative_intensity": 0, "raman_active": false, "kinetic_energy": "Sb 53%, Bi 26%, Te 21%"}, {"frequency_cm-1": 37, "symmetry": "Ag", "relative_intensity": null, "raman_active": true, "kinetic_energy": "Te 44%, Bi 35%, Sb 21%"}, {"frequency_cm-1": 38, "symmetry": "Bg", "relative_intensity": null, "raman_active": true, "kinetic_energy": "Te 52%, Sb 38%"}, {"frequency_cm-1": 38, "symmetry": "Bu (⊥ b)", "relative_intensity": 0, "raman_active": false, "kinetic_energy": "Te 47%, Sb 46%"}, {"frequency_cm-1": 39, "symmetry": "Au (∥ b)", "relative_intensity": 0, "raman_active": false, "kinetic_energy": "Te 47%, Sb 38%, Bi 15%"}, {"frequency_cm-1": 41, "symmetry": "Bu (⊥ b)", "relative_intensity": 1, "raman_active": false, "kinetic_energy": "Bi 39%, Te 33%, Sb 28%"}, {"frequency_cm-1": 41, "symmetry": "Au (∥ b)", "relative_intensity": 0, "raman_active": false, "kinetic_energy": "Sb 76%, Te 22%"}, {"frequency_cm-1": 41, "symmetry": "Ag", "relative_intensity": null, "raman_active": true, "kinetic_energy": "Sb 57%, Te 30%"}, {"frequency_cm-1": 43, "symmetry": "Bg", "relative_intensity": null, "raman_active": true, "kinetic_energy": "Sb 58%, Te 36%"}, {"frequency_cm-1": 43, "symmetry": "Au (∥ b)", "relative_intensity": 0, "raman_active": false, "kinetic_energy": "Sb 56%, Te 35%"}, {"frequency_cm-1": 45, "symmetry": "Ag", "relative_intensity": null, "raman_active": true, "kinetic_energy": "Sb 57%, Te 39%"}, {"frequency_cm-1": 46, "symmetry": "Bg", "relative_intensity": null, "raman_active": true, "kinetic_energy": "Sb 45%, Te 41%"}, {"frequency_cm-1": 46, "symmetry": "Ag", "relative_intensity": null, "raman_active": true, "kinetic_energy": "Sb 47%, Te 38%"}, {"frequency_cm-1": 46, "symmetry": "Bu (⊥ b)", "relative_intensity": 0, "raman_active": false, "kinetic_energy": "Sb 53%, Te 46%"}, {"frequency_cm-1": 47, "symmetry": "Bg", "relative_intensity": null, "raman_active": true, "kinetic_energy": "Te 48%, Sb 48%"}, {"frequency_cm-1": 47, "symmetry": "Au (∥ b)", "relative_intensity": 0, "raman_active": false, "kinetic_energy": "Sb 57%, Te 33%"}, {"frequency_cm-1": 48, "symmetry": "Bg", "relative_intensity": null, "raman_active": true, "kinetic_energy": "Sb 54%, Te 43%"}, {"frequency_cm-1": 49, "symmetry": "Ag", "relative_intensity": null, "raman_active": true, "kinetic_energy": "Te 41%, Sb 38%, Bi 21%"}, {"frequency_cm-1": 50, "symmetry": "Bu (⊥ b)", "relative_intensity": 2, "raman_active": false, "kinetic_energy": "Sb 46%, Te 42%"}, {"frequency_cm-1": 51, "symmetry": "Au (∥ b)", "relative_intensity": 1, "raman_active": false, "kinetic_energy": "Sb 53%, Te 47%"}, {"frequency_cm-1": 56, "symmetry": "Bu (⊥ b)", "relative_intensity": 34, "raman_active": false, "kinetic_energy": "Te 44%, Sb 32%, Bi 24%"}, {"frequency_cm-1": 57, "symmetry": "Ag", "relative_intensity": null, "raman_active": true, "kinetic_energy": "Te 38%, Sb 37%, Bi 25%"}, {"frequency_cm-1": 58, "symmetry": "Bg", "relative_intensity": null, "raman_active": true, "kinetic_energy": "Te 49%, Sb 32%, Bi 19%"}, {"frequency_cm-1": 59, "symmetry": "Ag", "relative_intensity": null, "raman_active": true, "kinetic_energy": "Sb 52%, Te 42%"}, {"frequency_cm-1": 59, "symmetry": "Au (∥ b)", "relative_intensity": 14, "raman_active": false, "kinetic_energy": "Sb 54%, Te 44%"}, {"frequency_cm-1": 61, "symmetry": "Bu (⊥ b)", "relative_intensity": 58, "raman_active": false, "kinetic_energy": "Te 69%, Sb 31%", "motion": "stretches Sb–Te"}, {"frequency_cm-1": 61, "symmetry": "Bg", "relative_intensity": null, "raman_active": true, "kinetic_energy": "Te 55%, Sb 44%"}, {"frequency_cm-1": 62, "symmetry": "Au (∥ b)", "relative_intensity": 100, "raman_active": false, "kinetic_energy": "Te 54%, Sb 34%"}, {"frequency_cm-1": 62, "symmetry": "Bu (⊥ b)", "relative_intensity": 10, "raman_active": false, "kinetic_energy": "Te 58%, Sb 37%"}, {"frequency_cm-1": 62, "symmetry": "Bg", "relative_intensity": null, "raman_active": true, "kinetic_energy": "Te 59%, Sb 36%"}, {"frequency_cm-1": 63, "symmetry": "Bg", "relative_intensity": null, "raman_active": true, "kinetic_energy": "Te 80%, Sb 20%"}, {"frequency_cm-1": 64, "symmetry": "Bu (⊥ b)", "relative_intensity": 10, "raman_active": false, "kinetic_energy": "Te 65%, Sb 33%"}, {"frequency_cm-1": 64, "symmetry": "Bg", "relative_intensity": null, "raman_active": true, "kinetic_energy": "Te 64%, Sb 35%"}, {"frequency_cm-1": 65, "symmetry": "Ag", "relative_intensity": null, "raman_active": true, "kinetic_energy": "Te 77%, Sb 20%"}, {"frequency_cm-1": 66, "symmetry": "Au (∥ b)", "relative_intensity": 90, "raman_active": false, "kinetic_energy": "Te 56%, Sb 42%", "motion": "stretches Sb–Te"}, {"frequency_cm-1": 67, "symmetry": "Bu (⊥ b)", "relative_intensity": 0, "raman_active": false, "kinetic_energy": "Te 70%, Sb 29%"}, {"frequency_cm-1": 67, "symmetry": "Bu (⊥ b)", "relative_intensity": 76, "raman_active": false, "kinetic_energy": "Sb 49%, Te 48%", "motion": "stretches Sb–Te"}, {"frequency_cm-1": 68, "symmetry": "Au (∥ b)", "relative_intensity": 1, "raman_active": false, "kinetic_energy": "Te 64%, Sb 21%"}, {"frequency_cm-1": 68, "symmetry": "Ag", "relative_intensity": null, "raman_active": true, "kinetic_energy": "Te 63%, Sb 32%"}, {"frequency_cm-1": 69, "symmetry": "Bg", "relative_intensity": null, "raman_active": true, "kinetic_energy": "Sb 71%, Te 26%"}, {"frequency_cm-1": 69, "symmetry": "Bu (⊥ b)", "relative_intensity": 2, "raman_active": false, "kinetic_energy": "Sb 55%, Te 43%"}, {"frequency_cm-1": 70, "symmetry": "Ag", "relative_intensity": null, "raman_active": true, "kinetic_energy": "Te 57%, Sb 32%"}, {"frequency_cm-1": 71, "symmetry": "Au (∥ b)", "relative_intensity": 0, "raman_active": false, "kinetic_energy": "Te 63%, Sb 37%"}, {"frequency_cm-1": 72, "symmetry": "Ag", "relative_intensity": null, "raman_active": true, "kinetic_energy": "Te 63%, Sb 36%"}, {"frequency_cm-1": 72, "symmetry": "Bu (⊥ b)", "relative_intensity": 2, "raman_active": false, "kinetic_energy": "Te 62%, Sb 37%", "motion": "stretches Sb–Te"}, {"frequency_cm-1": 72, "symmetry": "Bg", "relative_intensity": null, "raman_active": true, "kinetic_energy": "Sb 57%, Te 43%"}, {"frequency_cm-1": 73, "symmetry": "Bu (⊥ b)", "relative_intensity": 14, "raman_active": false, "kinetic_energy": "Sb 51%, Te 49%"}, {"frequency_cm-1": 73, "symmetry": "Bg", "relative_intensity": null, "raman_active": true, "kinetic_energy": "Te 67%, Sb 33%"}, {"frequency_cm-1": 73, "symmetry": "Au (∥ b)", "relative_intensity": 0, "raman_active": false, "kinetic_energy": "Te 72%, Sb 27%"}, {"frequency_cm-1": 75, "symmetry": "Ag", "relative_intensity": null, "raman_active": true, "kinetic_energy": "Te 64%, Sb 34%", "motion": "stretches Sb–Te"}, {"frequency_cm-1": 76, "symmetry": "Ag", "relative_intensity": null, "raman_active": true, "kinetic_energy": "Te 67%, Sb 32%"}, {"frequency_cm-1": 77, "symmetry": "Au (∥ b)", "relative_intensity": 0, "raman_active": false, "kinetic_energy": "Te 86%", "motion": "stretches Sb–Te"}, {"frequency_cm-1": 77, "symmetry": "Au (∥ b)", "relative_intensity": 0, "raman_active": false, "kinetic_energy": "Te 69%, Sb 31%"}, {"frequency_cm-1": 80, "symmetry": "Bu (⊥ b)", "relative_intensity": 3, "raman_active": false, "kinetic_energy": "Te 85%", "motion": "stretches Sb–Te"}, {"frequency_cm-1": 81, "symmetry": "Ag", "relative_intensity": null, "raman_active": true, "kinetic_energy": "Te 71%, Sb 27%"}, {"frequency_cm-1": 81, "symmetry": "Au (∥ b)", "relative_intensity": 0, "raman_active": false, "kinetic_energy": "Te 65%, Sb 31%", "motion": "stretches Sb–Te"}, {"frequency_cm-1": 84, "symmetry": "Ag", "relative_intensity": null, "raman_active": true, "kinetic_energy": "Te 80%"}, {"frequency_cm-1": 85, "symmetry": "Bg", "relative_intensity": null, "raman_active": true, "kinetic_energy": "Te 74%, Sb 26%", "motion": "stretches Sb–Te"}, {"frequency_cm-1": 86, "symmetry": "Ag", "relative_intensity": null, "raman_active": true, "kinetic_energy": "Te 75%, Sb 24%", "motion": "stretches Sb–Te"}, {"frequency_cm-1": 88, "symmetry": "Au (∥ b)", "relative_intensity": 3, "raman_active": false, "kinetic_energy": "Te 76%, Sb 22%", "motion": "stretches Sb–Te"}, {"frequency_cm-1": 90, "symmetry": "Bu (⊥ b)", "relative_intensity": 0, "raman_active": false, "kinetic_energy": "Te 74%", "motion": "stretches Bi–Te and Sb–Te"}, {"frequency_cm-1": 95, "symmetry": "Bg", "relative_intensity": null, "raman_active": true, "kinetic_energy": "Te 57%, Sb 39%", "motion": "stretches Sb–Te"}, {"frequency_cm-1": 96, "symmetry": "Bg", "relative_intensity": null, "raman_active": true, "kinetic_energy": "Te 82%", "motion": "stretches Sb–Te"}, {"frequency_cm-1": 97, "symmetry": "Bu (⊥ b)", "relative_intensity": 0, "raman_active": false, "kinetic_energy": "Te 91%", "motion": "stretches Sb–Te"}, {"frequency_cm-1": 98, "symmetry": "Au (∥ b)", "relative_intensity": 0, "raman_active": false, "kinetic_energy": "Te 89%", "motion": "stretches Sb–Te"}, {"frequency_cm-1": 99, "symmetry": "Ag", "relative_intensity": null, "raman_active": true, "kinetic_energy": "Te 86%"}, {"frequency_cm-1": 99, "symmetry": "Bg", "relative_intensity": null, "raman_active": true, "kinetic_energy": "Te 82%"}, {"frequency_cm-1": 101, "symmetry": "Bu (⊥ b)", "relative_intensity": 0, "raman_active": false, "kinetic_energy": "Te 90%"}, {"frequency_cm-1": 101, "symmetry": "Bg", "relative_intensity": null, "raman_active": true, "kinetic_energy": "Te 73%, Sb 25%", "motion": "stretches Sb–Te"}, {"frequency_cm-1": 101, "symmetry": "Au (∥ b)", "relative_intensity": 0, "raman_active": false, "kinetic_energy": "Te 70%, Sb 29%", "motion": "stretches Sb–Te"}, {"frequency_cm-1": 101, "symmetry": "Bu (⊥ b)", "relative_intensity": 0, "raman_active": false, "kinetic_energy": "Te 71%, Sb 21%", "motion": "stretches Sb–Te"}, {"frequency_cm-1": 102, "symmetry": "Ag", "relative_intensity": null, "raman_active": true, "kinetic_energy": "Te 68%, Sb 26%", "motion": "stretches Sb–Te"}, {"frequency_cm-1": 102, "symmetry": "Bu (⊥ b)", "relative_intensity": 1, "raman_active": false, "kinetic_energy": "Te 95%"}, {"frequency_cm-1": 102, "symmetry": "Au (∥ b)", "relative_intensity": 0, "raman_active": false, "kinetic_energy": "Te 96%"}, {"frequency_cm-1": 103, "symmetry": "Au (∥ b)", "relative_intensity": 0, "raman_active": false, "kinetic_energy": "Te 98%"}, {"frequency_cm-1": 103, "symmetry": "Bu (⊥ b)", "relative_intensity": 0, "raman_active": false, "kinetic_energy": "Te 98%"}, {"frequency_cm-1": 104, "symmetry": "Bg", "relative_intensity": null, "raman_active": true, "kinetic_energy": "Te 92%"}, {"frequency_cm-1": 104, "symmetry": "Au (∥ b)", "relative_intensity": 0, "raman_active": false, "kinetic_energy": "Te 90%"}, {"frequency_cm-1": 104, "symmetry": "Ag", "relative_intensity": null, "raman_active": true, "kinetic_energy": "Te 89%"}, {"frequency_cm-1": 106, "symmetry": "Au (∥ b)", "relative_intensity": 0, "raman_active": false, "kinetic_energy": "Te 89%"}, {"frequency_cm-1": 106, "symmetry": "Bu (⊥ b)", "relative_intensity": 0, "raman_active": false, "kinetic_energy": "Te 80%, Sb 19%"}, {"frequency_cm-1": 107, "symmetry": "Bg", "relative_intensity": null, "raman_active": true, "kinetic_energy": "Te 86%"}, {"frequency_cm-1": 107, "symmetry": "Ag", "relative_intensity": null, "raman_active": true, "kinetic_energy": "Te 94%"}, {"frequency_cm-1": 108, "symmetry": "Ag", "relative_intensity": null, "raman_active": true, "kinetic_energy": "Te 68%, Sb 29%", "motion": "stretches Sb–Te"}, {"frequency_cm-1": 108, "symmetry": "Bu (⊥ b)", "relative_intensity": 0, "raman_active": false, "kinetic_energy": "Te 88%"}, {"frequency_cm-1": 108, "symmetry": "Bu (⊥ b)", "relative_intensity": 0, "raman_active": false, "kinetic_energy": "Te 90%"}, {"frequency_cm-1": 108, "symmetry": "Bg", "relative_intensity": null, "raman_active": true, "kinetic_energy": "Te 85%, Sb 15%"}, {"frequency_cm-1": 110, "symmetry": "Bu (⊥ b)", "relative_intensity": 3, "raman_active": false, "kinetic_energy": "Te 94%", "motion": "stretches Sb–Te"}, {"frequency_cm-1": 110, "symmetry": "Ag", "relative_intensity": null, "raman_active": true, "kinetic_energy": "Te 91%"}, {"frequency_cm-1": 112, "symmetry": "Bu (⊥ b)", "relative_intensity": 7, "raman_active": false, "kinetic_energy": "Te 94%", "motion": "stretches Sb–Te"}, {"frequency_cm-1": 112, "symmetry": "Bg", "relative_intensity": null, "raman_active": true, "kinetic_energy": "Te 89%"}, {"frequency_cm-1": 113, "symmetry": "Au (∥ b)", "relative_intensity": 0, "raman_active": false, "kinetic_energy": "Te 90%"}, {"frequency_cm-1": 113, "symmetry": "Bu (⊥ b)", "relative_intensity": 2, "raman_active": false, "kinetic_energy": "Te 86%", "motion": "stretches Bi–Te and Sb–Te"}, {"frequency_cm-1": 114, "symmetry": "Bg", "relative_intensity": null, "raman_active": true, "kinetic_energy": "Te 61%, Sb 34%", "motion": "stretches Sb–Te"}, {"frequency_cm-1": 115, "symmetry": "Ag", "relative_intensity": null, "raman_active": true, "kinetic_energy": "Te 63%, Sb 34%", "motion": "stretches Sb–Te"}, {"frequency_cm-1": 118, "symmetry": "Bu (⊥ b)", "relative_intensity": 0, "raman_active": false, "kinetic_energy": "Te 67%, Sb 24%"}, {"frequency_cm-1": 122, "symmetry": "Ag", "relative_intensity": null, "raman_active": true, "kinetic_energy": "Te 49%, Sb 43%", "motion": "stretches Sb–Te"}, {"frequency_cm-1": 124, "symmetry": "Ag", "relative_intensity": null, "raman_active": true, "kinetic_energy": "Sb 53%, Te 47%", "motion": "stretches Sb–Te"}, {"frequency_cm-1": 125, "symmetry": "Au (∥ b)", "relative_intensity": 0, "raman_active": false, "kinetic_energy": "Sb 54%, Te 46%", "motion": "stretches Sb–Te"}, {"frequency_cm-1": 125, "symmetry": "Au (∥ b)", "relative_intensity": 0, "raman_active": false, "kinetic_energy": "Sb 57%, Te 43%", "motion": "stretches Sb–Te"}, {"frequency_cm-1": 128, "symmetry": "Bg", "relative_intensity": null, "raman_active": true, "kinetic_energy": "Sb 52%, Te 46%", "motion": "stretches Sb–Te"}, {"frequency_cm-1": 128, "symmetry": "Bu (⊥ b)", "relative_intensity": 0, "raman_active": false, "kinetic_energy": "Sb 58%, Te 36%", "motion": "stretches Sb–Te"}, {"frequency_cm-1": 128, "symmetry": "Bg", "relative_intensity": null, "raman_active": true, "kinetic_energy": "Sb 56%, Te 40%", "motion": "stretches Sb–Te"}, {"frequency_cm-1": 133, "symmetry": "Au (∥ b)", "relative_intensity": 1, "raman_active": false, "kinetic_energy": "Sb 49%, Te 36%", "motion": "stretches Sb–Te"}, {"frequency_cm-1": 134, "symmetry": "Bu (⊥ b)", "relative_intensity": 0, "raman_active": false, "kinetic_energy": "Sb 62%, Te 36%", "motion": "stretches Sb–Te"}, {"frequency_cm-1": 136, "symmetry": "Ag", "relative_intensity": null, "raman_active": true, "kinetic_energy": "Sb 53%, Te 41%", "motion": "stretches Sb–Te"}, {"frequency_cm-1": 137, "symmetry": "Bu (⊥ b)", "relative_intensity": 0, "raman_active": false, "kinetic_energy": "Sb 58%, Te 38%", "motion": "stretches Sb–Te"}, {"frequency_cm-1": 138, "symmetry": "Bg", "relative_intensity": null, "raman_active": true, "kinetic_energy": "Sb 61%, Te 39%", "motion": "stretches Sb–Te"}, {"frequency_cm-1": 139, "symmetry": "Au (∥ b)", "relative_intensity": 0, "raman_active": false, "kinetic_energy": "Sb 69%, Te 31%", "motion": "stretches Sb–Te"}, {"frequency_cm-1": 140, "symmetry": "Ag", "relative_intensity": null, "raman_active": true, "kinetic_energy": "Sb 77%, Te 22%", "motion": "stretches Sb–Te"}, {"frequency_cm-1": 144, "symmetry": "Bg", "relative_intensity": null, "raman_active": true, "kinetic_energy": "Sb 63%, Te 31%", "motion": "stretches Sb–Te"}, {"frequency_cm-1": 145, "symmetry": "Ag", "relative_intensity": null, "raman_active": true, "kinetic_energy": "Sb 63%, Te 31%", "motion": "stretches Sb–Te"}, {"frequency_cm-1": 149, "symmetry": "Au (∥ b)", "relative_intensity": 0, "raman_active": false, "kinetic_energy": "Sb 71%, Te 29%", "motion": "stretches Sb–Te"}, {"frequency_cm-1": 150, "symmetry": "Bu (⊥ b)", "relative_intensity": 0, "raman_active": false, "kinetic_energy": "Sb 70%, Te 30%", "motion": "stretches Sb–Te"}, {"frequency_cm-1": 153, "symmetry": "Bu (⊥ b)", "relative_intensity": 21, "raman_active": false, "kinetic_energy": "Sb 56%, Te 42%", "motion": "stretches Sb–Te"}, {"frequency_cm-1": 154, "symmetry": "Ag", "relative_intensity": null, "raman_active": true, "kinetic_energy": "Sb 73%, Te 24%", "motion": "stretches Sb–Te"}, {"frequency_cm-1": 170, "symmetry": "Ag", "relative_intensity": null, "raman_active": true, "kinetic_energy": "Sb 60%, Te 37%", "motion": "stretches Sb–Te"}]}, "ground_state": {"method": "r²SCAN+rVV10", "program": "dft", "energy_above_hull_meV_per_atom": 0, "magnetic_order": "none"}, "notes_on_the_results": {"notes": ["The second strongest line, at 66 cm⁻¹, is 90% as strong as the strongest, so a small error could make them change places.", "The Born charges, as means over directions and each element's atoms, are 6.83 for Bi, 6.97 for Sb and −4.63 for Te.", "Spin–orbit coupling may invert the bands, and these values, which leave it out, could then be far off."]}, "run_times": {"this_property": ["r²SCAN+rVV10 finite-difference Γ-point phonons with their ground state (40 atoms, 36 k-points): 56 min on 16 vCPUs (AMD EPYC).", "r²SCAN DFPT permittivity and Born charges with their ground state (40 atoms, 36 k-points, 36-point k-mesh for the density and further k-points of its own for the field's response): 40 min on 16 vCPUs (AMD EPYC).", "Together these used 26 vCPU-hours."]}}